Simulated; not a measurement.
{"formula": "CrPdAu2", "space_group": "P4/mmm", "property": "magnetic ground state among collinear orders", "method": {"name": "r²SCAN", "program": "dft", "known_error": "On metals of V to Ni other than oxides and halides in our tests, it told rightly whether a magnet has a net moment or is an antiferromagnet in 82 of 96, made strong magnets' net moments 14% too large on average, and gave moments to 13 of 22 that have no magnetic order. Its competing phases and elements may have used any of our builds. Put on one zero, their energies agreed within 0.13 meV per atom in nine of ten, but about one magnetic run in fifty ended in another state."}, "notes": ["The moments are spins alone, and a site's is that within a sphere whose radius is about 0.4 of its atom's shortest bond.", "The values with spin–orbit coupling rest on a further run, with no atom moved and the spins started along c. All the others leave it out.", "Plain r²SCAN's moments in the antiferromagnetic metals that we tested were about right where the measured ones are large, but 1 to 2 μB too high where those are about 2 μB or less. Plain r²SCAN also gives moments, small or large, to many metals that have no magnetic order."], "caution": "Some of these results are doubtful; see the notes after them.", "structure": {"cell": {"a": 4.082, "c": 3.914}, "sites": [["Cr", "1a", 0, 0, 0], ["Pd", "1c", 0.5, 0.5, 0], ["Au", "2e", 0, 0.5, 0.5]], "relaxed_in": "r²SCAN", "starting_structure": "a calculated one from the Alexandria database"}, "values": {"magnetic_order": "antiferromagnetic", "kind_of_order_is_decided_in_this_method": true, "net_moment_μB_per_formula_unit": 0.0, "site_moments_μB": {"Cr": [3.81, -3.81]}, "with_spin_orbit": {"sizes_of_spin_moments_μB": {"Cr": 3.81}}, "without_it_on_the_same_k_points": {"sizes_of_spin_moments_μB": {"Cr": 3.83}}, "list_of_orders": [{"order": "the ground state's order (spins opposed in all of the Cr–Cr pairs at 4.01 Å)", "energy_meV_per_magnetic_atom": -15.6}, {"order": "parallel spins", "energy_meV_per_magnetic_atom": 0}, {"order": "spins opposed in 2/3 of the Cr–Cr pairs at 4.01 Å", "energy_meV_per_magnetic_atom": 38}, {"order": "spins opposed in 1/3 of the Cr–Cr pairs at 4.01 Å", "energy_meV_per_magnetic_atom": 50}]}, "ground_state": {"method": "r²SCAN", "program": "dft", "energy_above_hull_meV_per_atom": 0}, "notes_on_the_results": {"notes": ["By their coarse meshes of k-points, the list's energies can be several meV off.", "Spins are opposed in all of the Cr–Cr pairs at 3.91 Å and in all at 4.08 Å. The spins form alternating (111) layers, 2.3 Å apart.", "This is the lowest state found from six collinear starts. The list's distances and energies, per Cr, are from rougher runs with fewer k-points, on the structure relaxed from parallel spins. With the two compared states relaxed and with the full k-points, this state lies 7.5 meV per Cr below parallel spins. The list leaves out further states, from +71 up."]}}